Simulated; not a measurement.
{"formula": "ZnTa2(P2O7)3", "space_group": "P2_1/c", "property": "vacancy", "of": {"defect": "O vacancy", "site": ["O", "4e", 0.1392, 0.4996, 0.404], "charge": 0}, "method": {"name": "r²SCAN supercell, relaxed in a fixed cell", "program": "dft", "known_error": "In 25 pure metals the vacancy's energy was 0.3 eV from the measured one on average and up to 1.1 eV off, and O's in twelve oxides 0.8 eV and up to 1.9; no alloy or metallic compound was checked, and of magnetic compounds only two oxides, whose O vacancies were 0.3 and 0.9 eV too high."}, "notes": ["It is in a supercell of 120 atoms that repeats every 10.3 Å.", "In the compound the chemical potential of O is at most its element's, and wherever it is lower, the vacancy costs less by as much.", "Only the neutral defect was calculated, though in a crystal with a gap a charged one may cost less.", "An element's sites are numbered in the order in which the structure lists them.", "The values leave out spin–orbit coupling.", "The remaining notes are on the crystal's structure and ground state.", "In a wide-gap oxide of Ti, V, Nb, Ta, Mo or W, the gap in r²SCAN is typically 0 to 15% below the measured edge of absorption, by our tests.", "With spin–orbit coupling a gap in r²SCAN is usually too narrow, so it needn't be nearer the real one than the gap without."], "caution": "The crystal's structure or ground state is in some doubt; see the notes after the results.", "values": {"formation_energy_with_its_atom_put_in_its_element_eV": 3.78, "the_same_with_no_atom_moved_eV": 4.27, "element_as": "O₂ molecules", "change_of_net_moment_muB": 0.0}, "structure": {"cell": {"a": 6.539, "b": 7.908, "c": 16.585, "beta": 112.21}, "sites": [["Zn", "2a", 0, 0, 0], ["Ta", "4e", 0.2946, 0.0231, 0.3332], ["P", "4e", 0.1809, 0.6031, 0.3383], ["P", "4e", 0.206, 0.1168, 0.5194], ["P", "4e", 0.446, 0.6077, 0.6646], ["O", "2c", 0, 0, 0.5], ["O", "4e", -0.0074, 0.0775, 0.2553], ["O", "4e", 0.1392, 0.4996, 0.404], ["O", "4e", 0.1697, 0.2155, 0.05], ["O", "4e", 0.2035, 0.7049, 0.8558], ["O", "4e", 0.2421, 0.1146, 0.4327], ["O", "4e", 0.2729, 0.6354, 0.5779], ["O", "4e", 0.3576, 0.576, 0.737], ["O", "4e", 0.3874, 0.245, 0.3059], ["O", "4e", 0.399, 0.022, 0.5878], ["O", "4e", 0.4092, 0.5573, 0.3297]], "relaxed_in": "r²SCAN", "starting_structure": "a guess, made by putting other elements into another crystal's structure, and relaxing or resizing it with learned potentials"}, "ground_state": {"method": "r²SCAN", "program": "dft", "energy_above_hull_meV_per_atom": 0, "magnetic_order": "none"}, "notes_on_the_results": {"notes": ["Of the sites that DFT relaxed, the cheapest is O3.", "Relaxing moves the nearest atom, P, by 0.21 Å inwards.", "The crystal's gap in r²SCAN is 3.87 eV, and the vacancy leaves 2.0 electrons in it, about 0.5 eV above the valence band.", "A learned potential (PET-OMat) gave DFT its first guesses, and found no other low minimum by pushing the atoms around this vacancy. From the undistorted crystal, DFT reached the same energy. Also relaxed: O7, at the same energy (its largest move is O's 0.48 Å and its highest filled level lies about 0.5 eV above the valence band); O4, 0.06 eV higher (its largest move is O's 0.33 Å and its highest filled level lies about 0.5 eV above the valence band); O1, 0.34 eV higher (its largest move is O's 0.41 Å and its shortest new contact is P–P at 2.34 Å); O11, 0.40 eV higher. Further sites were relaxed only with that potential, which puts O8, O9, O10 and 3 more higher, though it can misrank them.", "The remaining notes are on the crystal's structure and ground state.", "The ground state's band edges weren't searched for again with spin–orbit coupling, so its gap with that may be too wide."]}, "run_times": {"this_property": ["The learned potential PET-OMat, relaxations of a supercell with a vacancy (119 atoms, 11 defect positions): 7.3 min on 16 vCPUs (Intel Xeon).", "r²SCAN relaxation in a fixed cell, 11 runs (4 k-points): from 32 s (119 atoms, 8 steps) to 90 s (119 atoms, 17 steps) on 16 vCPUs, summing to 9.4 min.", "r²SCAN single point, 30 runs: from 13 s (60 atoms, 32 k-points) to 73 s (119 atoms, 16 k-points) on 16 vCPUs, summing to 18 min.", "Together these used 9.3 vCPU-hours.", "Its runs, timed or not, include those on the perfect crystal, but not any shared ones behind its element's energy."]}}